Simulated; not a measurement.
{"formula": "KHgRuCl6", "space_group": "P312", "property": "orbital make-up of the electronic states", "method": {"name": "r²SCAN+rVV10, with Löwdin's projections of the states", "program": "our DFT code", "known_error": "In our tests on 61 crystals, our DFT code and VASP agreed within 0.05 eV on a centre and 1 point on a share nine times in ten, but another choice of orbitals often changes a share by 10 to 60% of itself, and typically moves a centre by 0.1 eV, or by 0.3 for an early metal's d and 0.7 for a metal's p."}, "notes": ["Our DFT code projects the states on free atoms' orbitals, made orthogonal by Löwdin's method, and our own script averages over energy, so counts and shares are approximate.", "The values leave out spin–orbit coupling.", "The remaining notes are on the crystal's structure and ground state.", "Without a U, the gap in r²SCAN+rVV10 of a compound with moments on an open d shell can be several times too narrow.", "The magnetic orders were compared without spin–orbit coupling, which is strong on Ru, and can change which is lowest.", "r²SCAN+rVV10 can choose the wrong magnetic order, or give one to a crystal that really has none."], "values": {"filled_shells": null, "shares_of_the_band_edges_percent": null}, "structure": {"cell": {"a": 6.647, "c": 6.479}, "sites": [["K", "1a", 0, 0, 0], ["Hg", "1d", "1/3", "2/3", 0.5], ["Ru", "1f", "2/3", "1/3", 0.5], ["Cl", "6l", 0.3796, 0.0377, 0.292]], "relaxed_in": "r²SCAN+rVV10", "starting_structure": "a calculated one from the Alexandria database"}, "ground_state": {"method": "r²SCAN+rVV10", "program": "our DFT code", "energy_above_hull_meV_per_atom": 37, "magnetic_order": "antiferromagnetic"}, "notes_on_the_results": {"notes": ["A run for this analysis departs from the ground state's: the gap between the same k-points is 0.27 eV in place of 0.43. So one of the two isn't converged, or they are in different states. For that reason its figures, which follow, don't count as the crystal's values. Filled states per atom, of the shells that this analysis covers, with their centre, and in brackets their mean energies around the 10% and the 90% mark: K 3p, 6.0 electrons at −12.83 eV (−12.86 to −12.78); Hg 5d, 10.0 electrons at −6.22 eV (−6.57 to −4.14); Ru 4d, 6.1 electrons at −2.55 eV (−4.96 to −0.15); Cl 3p, 5.4 electrons at −3.19 eV (−5.20 to −1.58). Energies are from the valence-band top, and states are counted down to −12 eV, or −17 for K 3p, Hg 5d and Cl 3p. A shell may have gaps between its marks, and a little weight in a distant band can pull either one far out. The highest energy at which K 3p holds most of the states is −12.77 eV, and the next band begins 6.15 eV above that.", "A run for this analysis departs from the ground state's: the gap between the same k-points is 0.27 eV in place of 0.43. So one of the two isn't converged, or they are in different states. For that reason its figures, which follow, don't count as the crystal's values. States within 0.3 eV of the valence-band top: 69% Ru 4d, 26% Cl 3p and 4% in other orbitals. The highest filled state itself is 72% Ru 4d, 23% Cl 3p and 5% in other orbitals. States within 0.3 eV of the conduction-band bottom: 73% Ru 4d and 25% Cl 3p. The lowest empty state itself is 73% Ru 4d and 25% Cl 3p. The analysis covers only Hg 5d, Ru 4d and Cl 3p, so any other shell, such as the s of K, Hg and Ru, counts among the other orbitals, however large its part."]}, "run_times": {"this_property": ["Our DFT code, r²SCAN+rVV10 single point with density of states, 2 runs (18 atoms, 490-point k-mesh for the density of states, spin-polarised): 4.0 min (175 k-points) and 4.1 min (80 k-points) on 16 vCPUs (Intel Xeon)."]}}